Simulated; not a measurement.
{"material": "amorphous SiO₂/largely crystalline HfO₂ with an oxide layer of Sc, at 10.9×10¹⁴ cations/cm²", "family": "thinner and thicker dipole layers between amorphous silica and largely crystalline hafnia", "design": {"dopant": "Sc", "codopant": null, "share": 50, "cations": 12}, "added_cations_1e14_per_cm2": {"Sc": 10.88}, "method": "Learned potentials made this structure. NEP89 quenched the two films, and PET-MAD relaxed them, and then, with every mass set to 25 u, melted the middle of the stack at 5000 K, held it at 3200 K for 4.5 ps, cooled it to 1400 K in 9 ps and then to 100 K, and relaxed it. r²SCAN at 500 eV (PAW, Γ point, dipole correction) then relaxed it for up to 12 steps, towards 0.12 eV/Å. Atoms tagged 0 stayed where the potentials put them, and those tagged 2 moved as one body. The undoped stacks' and crystalline oxides' values were calculated beforehand in the DFT code, with the same PAW files. A threshold shift is the vacuum step of a blank, which is the same stack with a layer of HfO₂, less this stack's. The blank's layer has as many cations as this one. What HSE06 adds to the blank is taken from a blank with eight. No cell was tested for whether bonds still join the silica to the hafnia.", "check_against_measurements": "At this dose the method failed its check. With La, Al and Y, mean shifts from the blank were 0.37 V off, where predicting no shift gives 0.29, though the three came out in the measured order. From the stack with no layer, which wasn't the check's zero, they were 0.20 V off. The measured values were interpolated or scaled from other doses, and the other elements and quantities are unchecked at this one. Measured with Sc alone, in other stacks: −0.05 V for a whole film of its oxide, with fixed charge taken out (Adachi et al., ECS Transactions 11(4), 157, 2007).", "limits": "There is no silicon channel, gate metal or fixed charge, and the layer was put at the interface by hand. The potentials have no explicit long-range electrostatics. PET-MAD's energies favour large dipoles more than r²SCAN's do, so it probably exaggerates differences between layers. The slab's free faces can set its gap. The melt's height is fixed by an assumed volume for each oxide, which the added thickness mostly repeats.", "note": "This is one small glass. Its step scatters from glass to glass by 0.6 to 1.2 V, depending on the layer, so only the mean of many is a prediction. A state's shares are as the DFT code divides it among the atoms, and another division would give other shares.", "zero_of_the_shifts": "The blank only adds HfO₂ to HfO₂, which should shift nothing, yet its vacuum step lies 0.41 ± 0.05 V from that of the stack with no layer, for an unknown cause. So the zero of these shifts is unsure by about that much, and those from the blank were mostly more negative than the measured ones. This layer's mean shift is negative from the blank and positive from the stack with no layer, so the calculation doesn't show which way it moves a threshold.", "threshold_shift_of_all_cells_V": {"mean": -0.152, "standard_error": 0.078, "cells": 127, "mean_from_the_stack_with_no_layer": 0.263}, "r2SCAN": {"vacuum_step_hafnia_less_silica_eV": -2.065, "slab_gap_eV": 3.846, "highest_filled_state_shares": {"O": 0.93, "Si": 0.0, "Hf": 0.01, "Sc": 0.06}, "lowest_empty_state_shares": {"O": 0.39, "Si": 0.0, "Hf": 0.61, "Sc": 0.0}, "threshold_shift_V": 0.134, "largest_force_left_eV_per_angstrom": 0.083, "dopants": {"Sc": {"effective_coordination_number": 4.83, "oxygen_bond_angstrom": 2.073, "share_of_its_oxygens_on_Si": 0.41, "share_of_its_oxygens_on_Hf": 0.54}}, "Si_O_Si_bridges": 41, "oxygens_on_one_Si": 14, "O_O_bonds": 0}, "structure_from_the_learned_potentials": {"cell_angstrom": [10.5, 10.5, 29.0], "elements": "O O O Si O Si O Si O O O Si Si O Si O Si O O Si O O O Si Si O O O Si Si O Si O Si O Si O Si O Si O O Si O Si O O O O Si O O O O O O O O O O Si O Si O Si O O O O O Si O O O O O Hf O Hf Hf Hf Hf O O O O Hf O O Hf O O Hf O O Hf O O Hf O O O Hf O O O O Hf O Hf Hf O O O Hf O Hf O Hf O Hf O O Hf O O O O O O O O O O Hf Hf O Hf O Hf O O Hf O O O O Sc O O O O Sc Sc Sc Sc Sc Sc Sc O Sc O O O O Sc O O O O O O Sc Sc", "tags": "000101100101110000010110110111000110101010011011010010101100001101010001111121112211212122222212221121112121221222111212111222212112112122122112111111111111111111111111111111", "positions_angstrom": [[5.747, 2.725, 7.448], [1.735, 3.892, 5.479], [0.318, 4.396, 7.626], [6.1, 3.27, 8.922], [6.294, 5.914, 7.308], [4.919, 3.098, 10.981], [7.803, 0.627, 11.685], [0.259, 4.372, 5.998], [9.318, 0.576, 5.217], [10.025, 10.275, 12.291], [5.131, 6.697, 5.212], [9.849, 7.264, 10.556], [0.677, 5.02, 9.094], [1.148, 3.886, 10.143], [8.843, 1.992, 5.878], [10.344, 5.91, 5.595], [7.461, 5.685, 8.41], [9.013, 8.357, 5.857], [1.593, 8.544, 7.581], [6.907, 7.971, 10.347], [6.5, 4.325, 5.257], [5.853, 8.868, 9.453], [9.991, 6.813, 12.089], [5.953, 2.95, 5.859], [1.794, 7.814, 9.032], [5.112, 4.087, 12.252], [3.918, 0.04, 8.444], [9.898, 5.83, 9.77], [9.481, 6.537, 13.607], [4.366, 8.973, 8.78], [9.634, 3.344, 5.388], [9.035, 6.769, 6.059], [1.346, 0.962, 8.25], [0.777, 10.415, 13.381], [3.695, 2.129, 11.502], [6.416, 5.857, 5.678], [0.579, 8.18, 10.036], [2.049, 9.017, 6.099], [6.189, 2.3, 10.266], [10.226, 0.905, 8.281], [6.933, 6.454, 9.746], [4.352, 7.884, 7.551], [3.193, 3.701, 6.207], [1.796, 6.201, 8.855], [3.973, 5.121, 12.813], [0.735, 9.336, 5.241], [3.166, 8.372, 9.712], [3.99, 6.496, 12.022], [9.304, 1.963, 7.447], [3.48, 0.822, 12.55], [8.743, 6.346, 7.632], [9.842, 10.011, 7.554], [2.116, 3.8, 16.42], [4.4, 3.028, 5.294], [8.537, 8.257, 10.375], [3.531, 5.275, 6.688], [4.752, 4.003, 9.592], [0.34, 0.786, 14.642], [7.236, 1.981, 5.542], [2.794, 10.474, 6.206], [9.833, 9.723, 5.954], [7.792, 6.409, 5.104], [9.302, 1.04, 11.389], [9.81, 2.43, 12.116], [3.943, 6.858, 6.314], [9.813, 1.003, 9.848], [7.516, 4.09, 8.727], [5.54, 5.044, 16.88], [2.828, 7.73, 5.501], [3.059, 2.506, 7.329], [2.815, 0.906, 7.559], [6.51, 8.256, 11.907], [4.078, 3.022, 18.403], [2.257, 2.843, 20.241], [0.839, 7.928, 18.182], [0.673, 2.55, 18.136], [0.621, 5.647, 23.466], [4.123, 0.11, 18.136], [9.265, 3.788, 18.018], [0.542, 1.324, 19.802], [2.372, 8.312, 22.361], [7.62, 5.648, 23.466], [8.776, 4.913, 16.513], [7.502, 7.99, 18.148], [7.621, 6.9, 21.882], [2.397, 0.349, 19.959], [9.37, 8.311, 22.364], [2.664, 5.644, 19.425], [7.618, 4.176, 22.078], [5.867, 3.06, 22.368], [0.619, 9.426, 22.078], [9.369, 4.5, 23.893], [7.622, 0.396, 23.472], [7.618, 1.649, 21.89], [7.82, 0.038, 18.031], [0.62, 0.395, 23.472], [5.875, 9.748, 23.893], [2.37, 4.498, 23.895], [2.218, 3.908, 18.472], [8.666, 7.887, 13.982], [7.623, 9.429, 22.075], [4.299, 7.953, 18.035], [5.905, 9.443, 18.379], [5.92, 2.776, 20.273], [5.865, 1.692, 23.844], [5.922, 0.315, 19.874], [2.368, 6.94, 23.833], [0.811, 6.697, 19.706], [5.87, 6.943, 23.836], [4.119, 5.648, 23.464], [1.914, 5.06, 14.874], [4.117, 4.174, 22.076], [9.368, 9.747, 23.896], [9.372, 1.69, 23.844], [2.387, 9.451, 18.437], [9.406, 7.71, 20.042], [7.676, 1.399, 19.744], [2.367, 1.688, 23.846], [9.442, 9.19, 18.42], [5.867, 4.502, 23.89], [4.162, 1.504, 19.746], [6.526, 6.925, 15.394], [5.87, 8.153, 20.222], [2.368, 3.057, 22.371], [0.62, 6.899, 21.88], [4.12, 6.9, 21.88], [2.372, 9.746, 23.891], [7.429, 2.599, 18.039], [9.372, 6.941, 23.838], [9.337, 0.126, 20.054], [2.424, 8.106, 20.208], [0.62, 1.648, 21.889], [7.991, 4.989, 19.082], [4.04, 5.321, 14.44], [9.368, 3.06, 22.37], [4.18, 6.916, 19.776], [4.117, 1.649, 21.888], [5.873, 8.312, 22.362], [5.661, 5.631, 19.765], [4.122, 0.395, 23.471], [4.125, 9.428, 22.077], [9.353, 2.72, 20.113], [7.465, 6.725, 19.747], [0.62, 4.175, 22.078], [1.803, 0.926, 12.473], [7.758, 10.329, 14.651], [4.043, 9.994, 11.885], [1.315, 3.048, 11.88], [0.582, 10.442, 18.245], [9.399, 2.299, 16.306], [3.883, 0.938, 14.106], [2.416, 6.635, 16.038], [7.648, 1.324, 16.104], [5.967, 4.031, 18.559], [0.806, 2.128, 15.968], [4.553, 8.258, 12.608], [4.114, 10.029, 15.536], [9.102, 3.234, 14.046], [8.012, 9.549, 12.869], [4.348, 8.343, 14.564], [4.57, 6.698, 15.969], [0.31, 5.026, 18.765], [9.584, 8.74, 16.46], [2.368, 9.543, 16.411], [5.952, 9.762, 16.392], [7.68, 8.516, 15.754], [0.326, 6.392, 14.542], [0.566, 3.513, 14.364], [8.588, 5.17, 13.734], [1.334, 9.004, 13.843], [2.453, 4.449, 12.814], [7.302, 2.921, 14.924], [7.109, 4.988, 15.536], [1.007, 8.155, 15.689]]}, "structure_after_r2SCAN": {"cell_angstrom": [10.5, 10.5, 29.0], "elements": "O O O Si O Si O Si O O O Si Si O Si O Si O O Si O O O Si Si O O O Si Si O Si O Si O Si O Si O Si O O Si O Si O O O O Si O O O O O O O O O O Si O Si O Si O O O O O Si O O O O O Hf O Hf Hf Hf Hf O O O O Hf O O Hf O O Hf O O Hf O O Hf O O O Hf O O O O Hf O Hf Hf O O O Hf O Hf O Hf O Hf O O Hf O O O O O O O O O O Hf Hf O Hf O Hf O O Hf O O O O Sc O O O O Sc Sc Sc Sc Sc Sc Sc O Sc O O O O Sc O O O O O O Sc Sc", "tags": "000101100101110000010110110111000110101010011011010010101100001101010001111121112211212122222212221121112121221222111212111222212112112122122112111111111111111111111111111111", "positions_angstrom": [[5.747, 2.725, 7.448], [1.735, 3.892, 5.479], [0.318, 4.396, 7.626], [6.092, 3.302, 8.897], [6.294, 5.914, 7.308], [4.878, 3.212, 10.896], [7.773, 0.65, 11.51], [0.259, 4.372, 5.998], [9.318, 0.576, 5.217], [10.0, 10.335, 12.196], [5.131, 6.697, 5.212], [9.855, 7.309, 10.491], [0.654, 5.045, 9.085], [1.079, 3.919, 10.15], [8.843, 1.992, 5.878], [10.344, 5.91, 5.595], [7.461, 5.685, 8.41], [9.013, 8.357, 5.857], [1.593, 8.544, 7.581], [6.885, 7.974, 10.31], [6.5, 4.325, 5.257], [5.865, 8.877, 9.398], [10.118, 6.86, 12.0], [5.953, 2.95, 5.859], [1.8, 7.829, 9.028], [5.152, 4.199, 12.146], [3.918, 0.04, 8.444], [9.868, 5.874, 9.719], [9.507, 6.616, 13.472], [4.364, 8.981, 8.764], [9.634, 3.344, 5.388], [9.035, 6.769, 6.059], [1.346, 0.962, 8.25], [0.815, 10.42, 13.197], [3.606, 2.314, 11.404], [6.416, 5.857, 5.678], [0.557, 8.249, 9.968], [2.049, 9.017, 6.099], [6.116, 2.34, 10.241], [10.226, 0.905, 8.281], [6.934, 6.452, 9.744], [4.352, 7.884, 7.551], [3.193, 3.701, 6.207], [1.79, 6.215, 8.876], [4.03, 5.287, 12.62], [0.735, 9.336, 5.241], [3.17, 8.389, 9.714], [4.074, 6.619, 11.782], [9.304, 1.963, 7.447], [3.453, 0.966, 12.386], [8.743, 6.346, 7.632], [9.842, 10.011, 7.554], [2.204, 3.877, 16.106], [4.4, 3.028, 5.294], [8.516, 8.278, 10.381], [3.531, 5.275, 6.688], [4.762, 4.105, 9.507], [0.485, 0.722, 14.532], [7.236, 1.981, 5.542], [2.794, 10.474, 6.206], [9.833, 9.723, 5.954], [7.792, 6.409, 5.104], [9.276, 1.108, 11.327], [9.734, 2.482, 12.084], [3.943, 6.858, 6.314], [9.836, 1.06, 9.826], [7.516, 4.09, 8.727], [5.549, 5.232, 16.643], [2.828, 7.73, 5.501], [3.059, 2.506, 7.329], [2.815, 0.906, 7.559], [6.458, 8.301, 11.844], [4.138, 3.165, 18.092], [2.308, 3.001, 19.911], [0.912, 8.065, 17.883], [0.717, 2.684, 17.802], [0.689, 5.794, 23.14], [4.173, 0.264, 17.823], [9.305, 3.938, 17.668], [0.605, 1.484, 19.487], [2.44, 8.459, 22.035], [7.687, 5.795, 23.14], [8.719, 5.004, 16.168], [7.548, 8.139, 17.838], [7.689, 7.047, 21.556], [2.464, 0.504, 19.667], [9.438, 8.458, 22.038], [2.731, 5.788, 19.072], [7.686, 4.323, 21.752], [5.935, 3.207, 22.042], [0.687, 9.574, 21.752], [9.436, 4.647, 23.567], [7.689, 0.543, 23.146], [7.686, 1.796, 21.564], [7.899, 0.181, 17.766], [0.688, 0.542, 23.146], [5.942, 9.896, 23.568], [2.438, 4.645, 23.57], [2.27, 4.047, 18.14], [8.723, 7.982, 13.811], [7.69, 9.576, 21.749], [4.37, 8.11, 17.733], [5.972, 9.604, 18.098], [5.984, 2.928, 19.957], [5.933, 1.839, 23.519], [5.98, 0.476, 19.573], [2.436, 7.087, 23.508], [0.88, 6.821, 19.375], [5.938, 7.09, 23.51], [4.186, 5.795, 23.138], [1.979, 5.189, 14.631], [4.184, 4.322, 21.75], [9.436, 9.894, 23.57], [9.439, 1.837, 23.519], [2.443, 9.592, 18.164], [9.473, 7.846, 19.728], [7.748, 1.551, 19.441], [2.435, 1.835, 23.521], [9.513, 9.34, 18.145], [5.935, 4.649, 23.564], [4.221, 1.658, 19.427], [6.538, 7.095, 15.149], [5.925, 8.306, 19.905], [2.436, 3.204, 22.045], [0.687, 7.046, 21.555], [4.188, 7.047, 21.555], [2.44, 9.893, 23.566], [7.501, 2.739, 17.737], [9.44, 7.088, 23.512], [9.409, 0.284, 19.78], [2.497, 8.238, 19.894], [0.688, 1.795, 21.563], [8.064, 5.15, 18.753], [4.119, 5.511, 14.235], [9.436, 3.207, 22.044], [4.248, 7.046, 19.46], [4.185, 1.796, 21.563], [5.94, 8.459, 22.036], [5.736, 5.777, 19.481], [4.19, 0.542, 23.146], [4.192, 9.575, 21.752], [9.417, 2.881, 19.79], [7.526, 6.87, 19.427], [0.688, 4.322, 21.753], [1.777, 0.977, 12.29], [7.837, 10.439, 14.433], [4.099, 10.2, 11.715], [1.271, 3.147, 11.908], [0.644, 10.583, 17.967], [9.442, 2.449, 15.918], [3.82, 1.147, 13.944], [2.464, 6.752, 15.817], [7.641, 1.428, 15.823], [6.032, 4.179, 18.26], [0.877, 2.223, 15.668], [4.464, 8.411, 12.422], [4.15, 10.242, 15.352], [9.084, 3.388, 13.927], [7.992, 9.583, 12.671], [4.366, 8.554, 14.373], [4.587, 6.918, 15.744], [0.373, 5.177, 18.393], [9.649, 8.867, 16.215], [2.413, 9.658, 16.159], [6.031, 9.985, 16.131], [7.728, 8.645, 15.538], [0.314, 6.432, 14.446], [0.659, 3.573, 14.027], [8.552, 5.298, 13.515], [1.418, 8.995, 13.558], [2.505, 4.649, 12.622], [7.242, 3.026, 14.679], [7.015, 5.131, 15.213], [1.053, 8.257, 15.463]]}, "run_times": ["melt and quench of 2 cells with the learned potential PET-MAD, 64 runs (174 atoms): 2,165 to 7,647 s each on 4 vCPUs (AMD EPYC, Intel Xeon).", "r²SCAN relaxation, 128 runs (174 atoms): 92 to 1,336 s each on 16 vCPUs (AMD EPYC, Intel Xeon).", "HSE06 single point, 4 runs (174 atoms): 486 to 856 s each on 16 vCPUs (AMD EPYC, Intel Xeon)."]}